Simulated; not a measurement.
{"formula": "CaAg2SnBr6", "space_group": "R-3", "property": "spin–orbit splittings at the band edges", "method": {"name": "r²SCAN with spin–orbit coupling", "program": "dft", "known_error": "In our tests on 11 semiconductors with no atom heavier than tellurium, r²SCAN's split-off energies were typically 5% under the measured ones (in Carrier and Wei, arXiv:cond-mat/0403409), while its gaps are usually too narrow, and its spin splittings have had only one test against measurement (Sakano et al., arXiv:1205.3005)."}, "notes": ["The bands, and so the gap, were made self-consistent with spin–orbit coupling, with no atom moved.", "The crystal has an inversion, which with time reversal keeps every level twofold, so no band's spins are split.", "Coordinates of k are in the reciprocal axes of the conventional cell.", "The remaining notes are on the crystal's structure and ground state.", "r²SCAN+rVV10 puts Cu's and Ag's filled d levels too high, so such a compound's gap is typically 1 to 2 eV too narrow, and can close."], "caution": "The crystal's structure or ground state is in some doubt; see the notes after the results.", "values": {"r²SCAN_gap_without_the_coupling_eV": 3.11, "r²SCAN_gap_with_the_coupling_eV": 3.05, "valence_top_at": "near k = (0.35, 0.18, 0.77)", "conduction_bottom_at": "near k = (0, 0, 1.13)", "valence_spin_splitting_meV": 0, "valence_spin_splitting_coefficient_α_eV_Å": 0, "conduction_spin_splitting_meV": 0, "conduction_spin_splitting_coefficient_α_eV_Å": 0}, "structure": {"cell": {"a": 7.092, "c": 20.544}, "sites": [["Ag", "6c", 0, 0, 0.3305], ["Ca", "3a", 0, 0, 0], ["Sn", "3b", 0, 0, 0.5], ["Br", "18f", 0.001, 0.331, 0.7471]], "relaxed_in": "r²SCAN+rVV10", "starting_structure": "a calculated one from the Alexandria database"}, "ground_state": {"method": "r²SCAN+rVV10", "program": "dft", "energy_above_hull_meV_per_atom": 36, "magnetic_order": "none"}, "notes_on_the_results": {"notes": ["Without the coupling, neither edge is a threefold level that lies clear of the other bands, so no split-off energy is given.", "The remaining notes are on the crystal's structure and ground state.", "The crystal's relaxation moved far from the starting structure.", "The crystal's relaxation began in space group R3 with 10 atoms in the primitive cell, and ended within 0.03 Å of the higher symmetry of space group R-3."]}, "run_times": {"this_property": ["r²SCAN single point, 2 runs (10 atoms): 11 s (50 k-points) and 24 s (162 k-points) on 4 vCPUs (Intel Xeon).", "r²SCAN single point with band energies, 3 runs (10 atoms, 50 k-points): from 26 s (bands at 45 k-points) to 41 s (bands at 32 k-points) on 4 vCPUs (Intel Xeon), summing to 95 s.", "r²SCAN+SOC single point with band energies (10 atoms, 50 k-points, with a search for the band edges over many further k-points): 17 s on 16 vCPUs (Intel Xeon).", "Together these used 13 vCPU-minutes."]}}